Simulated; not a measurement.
{"formula": "BaSrPtO3", "space_group": "C2/m", "property": "lattice thermal conductivity", "of": {"temperature_K": 300}, "method": {"name": "the phonons' Boltzmann equation with three-phonon, four-phonon and isotope scattering, and wave-like tunnelling between branches, on forces from r²SCAN", "program": "The DFT code, phono3py 4.13 and FourPhonon 1.3, with our own scripts for the force constants", "known_error": "In our tests near 300 K, some in PBEsol, crystals that were too anharmonic for this method or had imaginary modes came out at 0.3 to 4 times the measured value."}, "notes": ["Ba and Sr are ordered here on sites with like surroundings, over which a real sample may mix them at random. The conductivity is the ordered model's. Scattering by disorder is left out, so the disordered alloy's may be several times lower, above all where it mixes unlike masses.", "An element's sites are numbered in the order in which the structure lists them.", "Wavevectors q are in the reciprocal axes of the conventional cell.", "The values leave out spin–orbit coupling."], "caution": "Some of these results are doubtful; see the notes after them.", "structure": {"cell": {"a": 13.577, "b": 4.006, "c": 7.556, "beta": 106.12}, "sites": [["Ba", "4i", 0.1444, 0, 0.0743], ["Sr", "4i", 0.148, 0, 0.5717], ["Pt", "4i", 0.4995, 0, 0.7456], ["O", "4i", 0.0007, 0, 0.712], ["O", "4i", 0.3406, 0, 0.6602], ["O", "4i", 0.3425, 0, 0.1814]], "relaxed_in": "r²SCAN", "starting_structure": "a calculated one from the Alexandria database"}, "values": {"conductivity_W_per_m_K": null}, "ground_state": {"method": "r²SCAN", "program": "dft", "energy_above_hull_meV_per_atom": 6, "magnetic_order": "none"}, "notes_on_the_results": {"notes": ["The conductivity isn't settled, since at 300 K the calculated widths of its phonons are on average 41.4% of their frequencies, counting none as over 100%, and we trust this perturbation theory only up to 8%. Without four-phonon scattering, whose calculated rates are unsure once they are so high, the mean width would be 20.9%. The fitted force constants give no imaginary phonon.", "The solution itself came to 1.34 W/(m K), as a mean over directions. That and the figures below may be far off, and count as no values. In our tests, crystals that were too anharmonic mostly came out at 0.4 to 0.9 times their measured conductivities, but CuI at 4 times. The force constants were fitted to the forces in 118 randomly displaced supercells, with Born charges found by perturbation theory with r²SCAN.", "By direction, the solution came to 1.64 W/(m K) along a, 1.46 along b and 0.85 along c, and its principal values are 0.84, 1.46 and 1.72. The lowest lies 2° from c.", "The heat capacity is 2.19 MJ/(m³ K). In displacements as large as classical thermal motion's, the cubic forces are 20% of the harmonic ones. The strongest bonds set that figure, which says little of a loosely held atom. Over all the modes, most of which carry little heat, the phonons' widths are on average 41.4% of their frequencies, and would be 20.9% without four-phonon scattering. Four-phonon collisions make 34% of the scattering of those that carry the heat.", "Half of the heat is carried by phonons below 43 cm⁻¹, and nine tenths below 471, in a spectrum that reaches 726 and whose widest gap runs from 383 to 452. Half is carried by free paths of over 28 nm, in modes that hold 0.22% of the heat capacity. Half is carried by phonons that are faster than 2.6 km/s, and half by those that live longer than 8.7 ps. These medians follow whichever modes still carry the heat, so more scattering can raise them. Those figures are of the mean over directions. In the worst one, half of the heat is carried by modes that hold 0.22% of the heat capacity, and the carriers' velocities have a median component that way of 1.8 km/s, and their lifetimes a median of 7.6 ps. In the best, those are 0.09%, 2.5 km/s and 13 ps.", "By frequency, in steps of 100 cm⁻¹ from zero, the shares of the heat are 84, 3, 1, 1, 4 and 2%, with 5% above 600. By branch, counted from the lowest at each wavevector, the first 6 carry 19, 27, 35, 2, 1 and 1%, and the other 30 together 17%.", "These are the 8 modes with the largest shares of the heat on this mesh of 910 wavevectors, each with its number of equivalent wavevectors, its frequency, speed and lifetime, and their joint share: branch 3 at q = (1/5, 1/13, 0), ×4, 43 cm⁻¹, 5.2 km/s, 22 ps, 8.6%; branch 2 at q = (1/5, 0, 0), ×2, 13 cm⁻¹, 2.5 km/s, 170 ps, 7.3%; branch 3 at q = (1/5, 0, 0), ×2, 28 cm⁻¹, 5.3 km/s, 25 ps, 4.7%; branch 3 at q = (0, 1/13, 0), ×2, 37 cm⁻¹, 5.6 km/s, 14 ps, 4.3%; branch 3 at q = (0, 1/13, 1/7), ×4, 43 cm⁻¹, 4.9 km/s, 8.8 ps, 3.1%; branch 3 at q = (1/5, 1/13, −1/7), ×4, 44 cm⁻¹, 4.8 km/s, 7.4 ps, 2.5%; branch 2 at q = (2/5, 0, 0), ×2, 26 cm⁻¹, 2.5 km/s, 67 ps, 2.3%; branch 3 at q = (0, 0, 1/7), ×2, 27 cm⁻¹, 4.0 km/s, 15 ps, 2.1%. The modes nearest Γ also stand for the longer waves that the mesh misses, so their shares, and those of the lowest frequencies, depend on the mesh. The four-phonon rates are sampled at random, so the lifetime and share of a mode that is scattered mostly that way can be far off.", "It would be 63% higher without four-phonon scattering, the same with one isotope of each element, and 1% lower by relaxation times, which treat every collision as resisting the flow. Tunnelling between modes gives 25% of it, or 0.34 W/(m K), which is left out of the shares of the heat above. Our own correction for the longest sound waves, which phono3py's mesh samples poorly, gives 13% of the conductivity. In grains of 100 nm, whose walls scatter every phonon, it is 1.04 W/(m K), or 78% as much. That includes 0.34 W/(m K) of tunnelling, which was calculated again with the walls' scattering added to the modes' widths. Of the heat in those grains, tunnelling aside, half is carried below 44 cm⁻¹ and nine tenths below 498, and the lowest three branches carry 72%. With tunnelling, the conductivity within such a grain is 1.20 W/(m K) along a, 1.16 along b and 0.71 along c. Tunnelling isn't calculated again for the mean values without four-phonon scattering and with one isotope of each element, but is held at 0.34 W/(m K).", "By the fitted force constants, the lowest optical mode at Γ is 78 cm⁻¹, moving the atoms mostly along a, with 74% of its kinetic energy on Pt and 15% on Ba; and the lowest mode of the waves that double the cell, at q = (1/2, 1/2, 1/2), is 20 cm⁻¹, with 60% of its kinetic energy on O (51% on O1) and 35% on Sr. Under 40 cm⁻¹ the fit can be off by tens of cm⁻¹, and can hide a weak instability. A mode can be low because its atoms are heavy, so these shares needn't show which atom is held most loosely.", "At 300 K its phonons are strongly damped. Heat then also shifts their frequencies, which is left out, and can change the value by a third or more.", "A separate calculation of its harmonic spectrum, by frozen waves, found no imaginary mode at its own wavevectors.", "The remaining notes are on the crystal's structure and ground state.", "In our tests on compounds of Rh, Ir, Pd, Pt or Au with oxygen or a halogen, so narrow a gap in r²SCAN was typically 45 to 65% narrower than HSE06's, which may itself be too wide."]}, "run_times": {"this_property": ["Drawing of randomly displaced supercells: 2 s on 4 vCPUs (AMD EPYC).", "r²SCAN single point, 96 runs: from 8 s (48 atoms, 2×2×2 k-mesh) to 36 s (60 atoms, 3×3×3 k-mesh) on 16 vCPUs (AMD EPYC), summing to 23 min.", "r²SCAN single point, 26 runs (36 atoms): from 18 s (2×2×2 k-mesh) to 27 s (12 k-points) on 4 vCPUs (AMD EPYC), summing to 9.6 min.", "r²SCAN DFPT permittivity and Born charges with their ground state (12 atoms, 120 k-points, 810-point k-mesh for the density and further k-points of its own for the field's response): 2.1 min on 16 vCPUs (AMD EPYC).", "phono3py and FourPhonon, phonon Boltzmann transport with three-phonon scattering and randomly sampled four-phonon processes, after a fit of force constants to given forces (12 atoms, 910 three-phonon q-points): 7.9 min on 16 vCPUs (AMD EPYC).", "Together these used 9.3 vCPU-hours."]}}